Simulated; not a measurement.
{"formula": "CaCu4Si2", "space_group": "I4/mcm", "property": "optical response and colour of a metal", "method": {"name": "r²SCAN", "program": "dft", "known_error": "In our tests on 21 metals, its reflectance near 633 nm missed the measured one by 4 percentage points in the median, but by 19 to 28 in copper, TiN and AuAl₂, and in an earlier test by 38 in VN."}, "notes": ["The spectrum is that of independent particles, without local fields or spin–orbit coupling. The free electrons' damping isn't calculated, but taken as 0.1 eV. The transitions between bands are smeared by 0.1 eV, and their lifetimes, which would smooth peaks and dips, are left out.", "A reflectance is a flat surface's at normal incidence, and the colour is that of its mirror reflection in daylight. They and ε are means over polarisations. The film is free-standing and has that mean ε, and the sunlight is AM1.5G. The sphere is far smaller than the wavelength, and a value for a range is a mean over photon energy. The dip is the lowest clear local minimum from 390 to 750 nm, and its place is only rough.", "r²SCAN puts the filled d bands of Cu too high, so any transitions from them begin too low, in a true metal by some tenths of an eV.", "The lowest plasmon is taken as the first energy at which ε₁ rises through zero with an ε₂ under 2, or under 5 if that zero is sharp. The strongest peak of energy loss can lie far higher. Over 8 eV ε₁ often grazes zero, so the plasmon can be many eV wide, and another zero could have counted. Its energy hasn't been tested against measurement."], "values": {"unscreened_plasma_energy_of_free_electrons_eV": 5.26, "least_unscreened_plasma_energy_over_polarisations_eV": 5.06, "polarisation_of_plasmon_and_onset": "along c", "lowest_plasmon_eV": 15.27, "interband_onset_eV": null, "reflectance_percent": {"450 nm": 45, "550 nm": 42, "633 nm": 42, "650 nm": 44}, "permittivity_at_633_nm": {"ε1": 1.6, "ε2": 11}, "dip_in_reflectance": {"wavelength_nm": 590, "reflectance_percent": 40}, "interband_ε2": {"0.5 eV": 35, "0.75 eV": 23, "1 eV": 17, "1.25 eV": 11, "1.5 eV": 11, "2 eV": 11, "3 eV": 16, "5 eV": 5.8}, "colour_CIELAB": {"L*": 71, "a*": -1, "b*": -4, "C*": 4}, "sunlight_absorbed_by_an_opaque_piece_percent": 45, "daylight_through_a_10_nm_film_percent": 34, "width_of_hyperbolic_range_eV": 0.0, "absorption_of_a_small_sphere_in_water_um2_per_um3": {"400 to 700 nm": 15, "700 to 1350 nm": 9.3}, "mean_interband_ε2_from_800_to_2500_nm": 18}, "structure": {"cell": {"a": 7.544, "c": 7.177}, "sites": [["Ca", "4a", 0, 0, 0.25], ["Cu", "16l", 0.1448, 0.6448, 0.1643], ["Si", "8h", 0.3473, 0.8473, 0]], "relaxed_in": "r²SCAN", "starting_structure": "a guess, made by putting other elements into a known structure and scaling its cell"}, "ground_state": {"method": "r²SCAN", "program": "dft", "energy_above_hull_meV_per_atom": 36, "magnetic_order": "none"}, "notes_on_the_results": {"notes": ["The free electrons' plasma energy is 5.26 eV (5.1 across c and 5.6 along c). The plasmon is given for light polarised along c, where the crystal conducts best. That polarisation's ε₁ first rises through zero at 1.48 eV, but with an ε₂ of 10 that is too damped to count as a plasmon. The lowest zero that is sharp, or has little loss, is the plasmon at 15.27 eV.", "Up to 8 eV, the mean ε₂ of the transitions between bands has a local peak of 17 at 3.2 eV. For light polarised along c, the ε₂ of the transitions between bands is already over 1 at 0.3 eV, the lowest energy that is looked at, so no onset is given. A clear window, in which it stays under 1 just above the plasmon, is looked for only where the plasmon lies under 5 eV.", "At 633 nm, depending on the polarisation, it reflects 45% across c and 37% along c, a contrast of 8 points.", "Between 0.5 and 5 eV, a small sphere of it in water absorbs with its most prominent peak at 1.96 eV, where its cross-section for each volume is 15 μm² per μm³ and ε is 0.12 + 12i for the polarisation that absorbs most. By 5 eV that cross-section has risen further, to 85. The sphere's plasmon needs ε₁ near −3.5 and a small ε₂.", "From 1.49 eV to 1.94 eV, ε₁ is negative for one polarisation and positive for another, and that is the widest of several such stretches. But to count as hyperbolic it has to be larger in size than ε₂ in both, and no such range is 0.05 eV wide. Within that stretch it comes nearest at 1.56 eV, where ε is −2.2 + 13i across c and 1.9 + 11i along c."]}, "run_times": {"this_property": ["r²SCAN single point with independent-particle optics (14 atoms, 7×7×7 k-mesh, 168 bands, k·p interpolation between the k-points): 2.8 min on 4 vCPUs (Intel Xeon)."]}}